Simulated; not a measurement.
{"formula": "Ra2BiTaO6", "space_group": "C2/m", "property": "relaxed structure and formation energy", "method": {"name": "r²SCAN", "program": "dft", "known_error": "On oxides and halides in our tests, it missed measured formation enthalpies by 0.07 eV per atom and volumes by 1% on average."}, "notes": ["A learned potential took the relaxation's first steps, and DFT finished it. No distortion of lower symmetry was looked for, except any that an order of spins or orbitals brings, so the crystal may be unstable against one.", "The values with spin–orbit coupling rest on a further run, with no atom moved. All the others leave it out. In our tests on four compounds of Pb, formation energies lay 0.12 eV per atom below measured enthalpies on average without the coupling, and 0.03 below with it.", "The hull is built from a list of measured and predicted phases of these elements, in the same method. Most of those were relaxed by a learned potential and then loosely by DFT, which in a few left the potential's cell as it was.", "In our tests the cohesive energies of 22 transition metals missed by 0.4 eV per atom on average, and a compound carries its elements' errors in proportion.", "Without spin–orbit coupling, which lowers free atoms of Tl, Pb, Bi and Po, the cohesive energy is too high.", "A label such as O1 counts that element's sites, in the structure's order.", "The formation energy is relative to bcc Ra, rhombohedral Bi, bcc Ta and O₂ molecules.", "Nearly all the compounds of Ra from which the hull is built are copies of like elements' compounds, so a missing competing phase is likelier than usual.", "Radium has no stable isotope, so this crystal is radioactive.", "With spin–orbit coupling a gap in r²SCAN is usually too narrow, so it needn't be nearer the real one than the gap without."], "values": {"formation_energy_eV_per_atom": -2.712, "energy_above_hull_meV_per_atom": 0, "cohesive_energy_eV_per_atom": 5.73, "band_gap_eV": 3.09, "gap_is_direct": true, "least_direct_gap_eV": 3.09, "density_g_per_cm3": 9.54, "volume_Å3_per_atom": 16.32, "magnetic_order": "none", "formation_energy_with_spin_orbit_eV_per_atom": -2.657, "band_gap_with_spin_orbit_eV": 2.36, "least_direct_gap_with_spin_orbit_eV": 2.36, "dimensions_of_bonding": 3, "is_polar": false, "nearest_neighbours_Å": {"Ta–O": 2.0, "Bi–O": 2.35, "Ra–O": 2.93}, "neighbours": {"Ra": "12 O at 2.93 to 3.22 Å [RaO₁₂ cuboctahedron]", "Bi": "6 O at 2.35 Å [BiO₆ octahedron]", "Ta": "6 O at 2.00 Å [TaO₆ octahedron]", "O1": "1 Ta at 2.00 Å, 1 Bi at 2.35 Å (Ta–O–Bi 172°) and 4 Ra (1 at 2.93, 2 at 3.07 and 1 at 3.22 Å)", "O2": "1 Ta at 2.00 Å, 1 Bi at 2.35 Å (Ta–O–Bi 174°) and 4 Ra (2 at 3.00, 1 at 3.14 and 1 at 3.15 Å)"}, "shortest_distances_of_other_pairs_Å": {"Ra–Ta": 3.75, "Ra–Bi": 3.75}, "lowest_mixture_of_other_formulas": [{"formula": "Ra5Ta4O15", "space_group": "P-3m1", "share_of_atoms": 0.6, "formation_energy_eV_per_atom": -3.222, "structure_is_by_analogy": true}, {"formula": "Ra2Bi2O5", "space_group": "P2_1/c", "share_of_atoms": 0.225, "formation_energy_eV_per_atom": -2.014, "structure_is_by_analogy": true}, {"formula": "RaBi2O4", "space_group": "C2/m", "share_of_atoms": 0.175, "formation_energy_eV_per_atom": -1.779, "structure_is_by_analogy": true}], "energy_above_that_mixture_meV_per_atom": -15}, "structure": {"cell": {"a": 10.621, "b": 6.13, "c": 6.142, "beta": 125.31}, "sites": [["Ra", "4i", 0.2499, 0, 0.7496], ["Bi", "2a", 0, 0, 0], ["Ta", "2d", 0, 0.5, 0.5], ["O", "4i", 0.2702, 0, 0.2466], ["O", "8j", 0.012, 0.2698, 0.2826]], "relaxed_in": "r²SCAN", "before_relaxation": {"source": "a guess, made by putting other elements into another crystal's structure, with its cell estimated from like compounds, by learned potentials and a fit to DFT's volumes", "space_group": "C2/m", "cell": {"a": 10.629, "b": 6.134, "c": 6.195, "beta": 125.27}, "sites": [["Ra", "4i", 0.2496, 0, 0.7487], ["Bi", "2a", 0, 0, 0], ["Ta", "2d", 0, 0.5, 0.5], ["O", "4i", 0.2717, 0, 0.2293], ["O", "8j", 0.0228, 0.2697, 0.296]]}}, "notes_on_the_results": {"notes": ["Through its 12 O, Ra shares faces with 6 Ra, 4 Bi and 4 Ta, and corners with 12 Ra. Through its 6 O, Bi shares faces with 8 Ra, and corners with 6 Ta. Through its 6 O, Ta shares faces with 8 Ra, and corners with 6 Bi.", "Another structure of this formula, one built by analogy with a form of Ba₂BiTaO₆, in space group Fm-3m, is level with the crystal, and has nearly the same volume.", "The relaxed crystal is itself among the listed phases, one built by analogy with a form of Ba₂BiTaO₆.", "No moments survive from a start with parallel spins.", "The band gap is direct, at the zone-boundary point k = (0, 0, 0.5). The valence bands are as high at the zone-boundary point k = (0.5, 0.5, 0), to within 0.01 eV. Here k is in the reciprocal axes of the conventional cell.", "Without spin–orbit coupling, a wide gap in r²SCAN of an oxide of Bi is typically within about 10% of the measured edge of absorption."]}, "run_times": {"relaxation_and_ground_state": ["The learned potential PET-MAD, first guess at the structure, which DFT may not use (10 atoms): 15 s on 4 vCPUs (Intel Xeon).", "r²SCAN single point, 2 runs (10 atoms): 5 s (48 k-points) and 31 s (60 k-points, spin-polarised) on 4 vCPUs.", "r²SCAN relaxation, 2 runs (10 atoms, 60 k-points): 17 s (4 steps) and 56 s (7 steps) on 4 vCPUs.", "r²SCAN relaxation (10 atoms, 6×6×6 k-mesh, 2 steps): 17 s on 16 vCPUs (Intel Xeon).", "r²SCAN single point with band energies, 3 runs (10 atoms, 60 k-points): from 10 s (bands at 43 k-points) to 24 s (bands at 15 k-points) on 4 vCPUs, summing to 50 s.", "r²SCAN+SOC single point with band energies, 2 runs (10 atoms, 48 k-points): 14 s (bands at 8 k-points) and 2.2 min (with a search for the band edges over many further k-points) on 16 vCPUs.", "Together these used 55 vCPU-minutes."]}}